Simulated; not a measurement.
{"formula": "Y8Ga3Te4S", "space_group": "R-3m", "property": "orbital make-up of the electronic states", "method": {"name": "r²SCAN+rVV10, with Löwdin's projections of the states", "program": "our DFT code", "known_error": "In our tests on 61 crystals, our DFT code and VASP agreed within 0.05 eV on a centre and 1 point on a share nine times in ten, but another choice of orbitals often changes a share by 10 to 60% of itself, and typically moves a centre by 0.1 eV, or by 0.3 for an early metal's d and 0.7 for a metal's p."}, "notes": ["Our DFT code projects the states on free atoms' orbitals, made orthogonal by Löwdin's method, and our own script averages over energy, so counts and shares are approximate.", "A shell's centre is the mean energy of the middle 80% of its filled states, over all its element's atoms, and its marks are the means around their 10% and 90% points. Its count includes its share of the bonds, so a formally empty shell has one too.", "Energies are from the Fermi level, and states are counted down to −17 eV. A shell may have gaps between its marks, so its centre is a mean and needn't be a level. Weight in a distant band can pull a mark far out, and the centre too.", "Densities of states are of both spins, and are converged to about 5%, except beside narrow peaks and in dips. Those at the Fermi level are averaged over about 0.1 eV, so beside a steep edge they take in its tail.", "The rest of the states lies in shells that aren't named, such as most elements' outer s, or in no orbital, as between the atoms. Most metals' empty p shells aren't projected on, so their neighbours' counts and shares take in part of that weight.", "The d shell of Y is wide enough to take in part of the neighbours' states, so its weight in the filled states and at the Fermi level can be too high.", "These states are calculated without spin–orbit coupling, which would split Te 5p."], "values": {"filled_shells": {"Y 4d": {"electrons_per_atom": 2.0, "centre_eV": -2.5, "lower_mark_eV": null, "upper_mark_eV": -0.4}, "Ga 4s": {"electrons_per_atom": 1.2, "centre_eV": -5.94, "lower_mark_eV": -6.7, "upper_mark_eV": -4.3}, "Ga 4p": {"electrons_per_atom": 2.5, "centre_eV": -1.07, "lower_mark_eV": -3.2, "upper_mark_eV": -0.4}, "Te 5s": {"electrons_per_atom": 1.6, "centre_eV": -12.12, "lower_mark_eV": -12.5, "upper_mark_eV": -11.5}, "Te 5p": {"electrons_per_atom": 4.5, "centre_eV": -3.74, "lower_mark_eV": -4.9, "upper_mark_eV": -2.5}, "S 3p": {"electrons_per_atom": 4.7, "centre_eV": -4.72, "lower_mark_eV": -5.4, "upper_mark_eV": -3.7}}, "states_at_the_fermi_level_per_eV_per_atom": 0.42, "mean_states_per_eV_per_atom_in_ranges_from_the_fermi_level": {"−1.5 to 0 eV": 0.62, "−0.3 to 0 eV": 0.38, "0 to 0.3 eV": 0.26, "0 to 1.5 eV": 0.39}, "shares_at_the_fermi_level_percent": {"Y 4d": 66, "Ga 4p": 27, "Te 5p": 4, "the rest": 3}, "states_at_the_fermi_level_per_eV_per_atom_of_its_element": {"Y 4d": 0.55, "Ga 4s": 0.002, "Ga 4p": 0.6, "Te 5s": 0.004, "Te 5p": 0.067, "S 3p": 0.019}}, "structure": {"cell": {"a": 8.312, "c": 21.535}, "sites": [["Y", "6c", 0, 0, 0.2437], ["Y", "18h", 0.1671, 0.8329, 0.574], ["Ga", "9d", 0.5, 0, 0.5], ["Te", "3a", 0, 0, 0], ["Te", "9e", 0.5, 0, 0], ["S", "3b", 0, 0, 0.5]], "relaxed_in": "r²SCAN+rVV10", "starting_structure": "a calculated one from the Alexandria database"}, "ground_state": {"method": "r²SCAN+rVV10", "program": "our DFT code", "energy_above_hull_meV_per_atom": 45, "magnetic_order": "none"}, "notes_on_the_results": {"notes": ["Part of Y 4d lies far down, among the s bands, which pull its lower mark down to −7.5 eV, so that isn't given as a value.", "Within 1.5 eV of the Fermi level the density of states, per eV and atom and averaged over about 0.1 eV, is highest (0.94) at −0.75 eV. It stays above half of that from −1.53 to −0.43 eV, which reaches beyond those 1.5 eV. Within 1.5 eV of the Fermi level it is lowest (0.19) at +0.20 eV."]}, "run_times": {"this_property": ["Our DFT code, r²SCAN+rVV10 single point with density of states (16 atoms, 5×5×5 k-mesh, 10×10×10 k-mesh for the density of states): 64 s on 16 vCPUs (Intel Xeon)."]}}